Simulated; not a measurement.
{"formula": "SrCu3Pd4O12", "space_group": "Im-3", "property": "plasma frequency and Fermi velocity", "method": {"name": "r²SCAN+U (U = 3 eV on Cu)", "program": "The DFT code and BoltzTraP2 26.3.1", "known_error": "In our tests on 28 metals, its plasma frequencies missed the measured ones by 13% in the median and were mostly too high, most of all in the magnets Fe and FeSn, at 1.7 and 2.6 times the measured."}, "notes": ["BoltzTraP2 interpolated the bands from 148 irreducible k-points. The sums over the Fermi surface are at 300 K, without spin–orbit coupling. The plasma frequency is Drude's, unscreened. All electrons are taken to have one mean free path λ, which isn't calculated. Correlations that make electrons heavier are left out.", "These figures depend on the U, and this method can leave a real Mott insulator metallic.", "These are the figures of the magnetic order that is given, and can change much with that order.", "The remaining notes are on the crystal's structure and ground state.", "r²SCAN+U can choose the wrong magnetic order, or give one to a crystal that really has none."], "caution": "Some of these results are doubtful; see the notes after them.", "structure": {"cell": {"a": 7.496}, "sites": [["Sr", "2a", 0, 0, 0], ["Cu", "6b", 0, 0.5, 0.5], ["Pd", "8c", 0.25, 0.25, 0.25], ["O", "24g", 0, 0.1734, 0.3101]], "relaxed_in": "r²SCAN+U (U = 3 eV on Cu)", "starting_structure": "a calculated one from the Alexandria database"}, "values": {"plasma_frequency_eV": 0.64, "rms_fermi_velocity_1e5_m_per_s": 1.2, "resistivity_times_mean_free_path_1e-16_ohm_m2": 183, "spin_polarisation_of_current_percent": 83}, "ground_state": {"method": "r²SCAN+U", "program": "dft", "energy_above_hull_meV_per_atom": 10, "magnetic_order": "ferromagnetic", "kind_of_order_is_decided_in_this_method": false}, "notes_on_the_results": {"notes": ["The mean plasma frequency is 0.61 eV for the majority spin and 0.18 eV for the minority spin, which add in squares. In these sums the two spins have 0.11 and 0.01 states per eV and atom, with root-mean-square velocities of 1.19 and 1.34 × 10⁵ m/s. With one relaxation time, the current's spin polarisation is 83%, in favour of the majority spin.", "In this method it has few carriers, whose number rests on a slight overlap of the bands, so these figures are only rough.", "The remaining notes are on the crystal's structure and ground state.", "The magnetic order is undecided, since the lowest states are too close to rank with confidence.", "The crystal comes out as a metal with its U, which suits insulators: a U favours moments, and an order of charges or orbitals that would open a gap can be missed."]}, "run_times": {"this_property": ["r²SCAN+U single point with band energies, 5 runs (20 atoms, 8×8×8 k-mesh, spin-polarised): from 14 s (bands at 24 k-points) to 59 s (bands at 320 k-points) on 16 vCPUs (AMD EPYC), summing to 2.9 min.", "BoltzTraP2, band interpolation and Boltzmann transport, 3 runs (20 atoms): from 4 s (12 bands, 24 irreducible k-points) to 5 s (13 bands, 148 irreducible k-points) on 4 vCPUs (AMD EPYC), summing to 13 s.", "Together these used 48 vCPU-minutes."]}}